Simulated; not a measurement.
{"series": "insertion in a surface bond, as the reaction changes (crystal: Ge; face: (111); cover of the other sites: Cl; at a surface Ge atom)", "what_changes": "the reaction", "about": "These values are gathered from the members' own records, and the series may have further members that aren't given here. A pair of members is compared in the methods that have both. The methods disagree on it if two put it in opposite orders, each by more than any stated margin, and it's otherwise too close to tell if one is within that margin. Signs are counted likewise. A percentage is null where the mean size is within the margin. Agreement between methods doesn't show that they're right.", "quantities": [{"quantity": "the barrier from the lowest earlier minimum on the surface to the saddle, in eV", "methods_and_checks": [{"for": ["GeCl₂(g) + Cl* → GeCl₃*", "GeH₂(g) + Cl* → GeH₂Cl*", "SiCl₂(g) + Cl* → SiCl₃*"], "about": "Plane-wave PAW DFT on slabs in the DFT code, with no zero-point terms. A learned potential proposed the structures, r²SCAN+rVV10 converged them, and any other method is a single point on those. This sort of step hasn't been checked against measurements. Where 17 of our saddles' energies from the gas were set against experiments, mostly for small molecules on silicon and metals, r²SCAN+rVV10 was off by 0.38 eV on average (70% of their mean size), and too low in 16. On the same structures the error was 0.30 eV (55%) in rev-vdW-DF2, 0.28 eV (51%) in RPBE. RPBE has no dispersion term, so can put a state that dispersion binds, as it does a large adsorbed molecule, far too high. The methods' agreement is therefore also counted without it. A value “on a cluster” is a hybrid's on the slab, corrected to the named method on a cluster that is cut from it, and so isn't independent of that hybrid's."}, {"for": ["SiH₂(g) + Cl* → SiH₂Cl*"], "about": "Plane-wave PAW DFT on slabs in the DFT code, with no zero-point terms. A learned potential proposed the structures, r²SCAN+rVV10 converged them, and any other method is a single point on those. This sort of step hasn't been checked against measurements. Where 17 of our saddles' energies from the gas were set against experiments, mostly for small molecules on silicon and metals, r²SCAN+rVV10 was off by 0.38 eV on average (70% of their mean size), and too low in 16. On the same structures the error was 0.30 eV (55%) in rev-vdW-DF2, 0.28 eV (51%) in RPBE. RPBE has no dispersion term, so can put a state that dispersion binds, as it does a large adsorbed molecule, far too high. The methods' agreement is therefore also counted without it."}], "members": [{"member": "GeCl₂(g) + Cl* → GeCl₃*", "r²SCAN+rVV10": 0.88, "CCSD(T) on a cluster": 1.19, "HSE06-D3(BJ)": 0.97, "rev-vdW-DF2": 0.92, "RPBE": 1.48, "ωB97M-V on a cluster": 1.21}, {"member": "GeH₂(g) + Cl* → GeH₂Cl*", "note": "Its own record lists a doubt. Its saddle is very loose, or another motion's.", "r²SCAN+rVV10": 0.36, "HSE06-D3(BJ)": 0.37, "rev-vdW-DF2": 0.44, "RPBE": 0.49, "ωB97M-V on a cluster": 0.29}, {"member": "SiCl₂(g) + Cl* → SiCl₃*", "r²SCAN+rVV10": 0.43, "CCSD(T) on a cluster": 0.63, "HSE06-D3(BJ)": 0.4, "rev-vdW-DF2": 0.46, "RPBE": 1.02, "ωB97M-V on a cluster": 0.59}, {"member": "SiH₂(g) + Cl* → SiH₂Cl*", "note": "Only a part of the step has a saddle."}], "agreement": {"margin": 0.03, "all methods but CCSD(T) on a cluster and RPBE and ωB97M-V on a cluster": {"on_each_member's_sign": {"agree": 3, "disagree": 0}, "on_each_pair's_order": {"agree": 2, "disagree": 0, "too_close_to_tell": 1}}, "all methods": {"on_each_member's_sign": {"agree": 3, "disagree": 0}, "on_each_pair's_order": {"agree": 2, "disagree": 0, "too_close_to_tell": 1}}, "HSE06-D3(BJ) against r²SCAN+rVV10": {"on_each_member's_sign": {"agree": 3, "disagree": 0}, "on_each_pair's_order": {"agree": 2, "disagree": 0, "too_close_to_tell": 1}, "mean_difference": 0.0233, "mean_absolute_difference_as_percent_of_the_mean_size": 7.8, "mean_absolute_difference_in_changes_between_members_as_percent_of_their_mean_size": 23.1}, "rev-vdW-DF2 against r²SCAN+rVV10": {"on_each_member's_sign": {"agree": 3, "disagree": 0}, "on_each_pair's_order": {"agree": 2, "disagree": 0, "too_close_to_tell": 1}, "mean_difference": 0.05, "mean_absolute_difference_as_percent_of_the_mean_size": 9.0, "mean_absolute_difference_in_changes_between_members_as_percent_of_their_mean_size": 9.6}, "RPBE against r²SCAN+rVV10": {"on_each_member's_sign": {"agree": 3, "disagree": 0}, "on_each_pair's_order": {"agree": 3, "disagree": 0}, "mean_difference": 0.44, "mean_absolute_difference_as_percent_of_the_mean_size": 79.0, "mean_absolute_difference_in_changes_between_members_as_percent_of_their_mean_size": 90.4}, "ωB97M-V on a cluster against r²SCAN+rVV10": {"on_each_member's_sign": {"agree": 3, "disagree": 0}, "on_each_pair's_order": {"agree": 3, "disagree": 0}, "mean_difference": 0.14, "mean_absolute_difference_as_percent_of_the_mean_size": 33.5, "mean_absolute_difference_in_changes_between_members_as_percent_of_their_mean_size": 76.9}, "CCSD(T) on a cluster against r²SCAN+rVV10": {"on_each_member's_sign": {"agree": 2, "disagree": 0}, "on_each_pair's_order": {"agree": 1, "disagree": 0}, "mean_difference": 0.255, "mean_absolute_difference_as_percent_of_the_mean_size": 38.9, "mean_absolute_difference_in_changes_between_members_as_percent_of_their_mean_size": 24.4}}}, {"quantity": "the largest rise on the whole way from the reactants to the products, any desorption included, in eV", "methods_and_checks": [{"for": ["GeCl₂(g) + Cl* → GeCl₃*", "GeH₂(g) + Cl* → GeH₂Cl*", "SiCl₂(g) + Cl* → SiCl₃*"], "about": "Plane-wave PAW DFT on slabs in the DFT code, with no zero-point terms. A learned potential proposed the structures, r²SCAN+rVV10 converged them, and any other method is a single point on those. This sort of step hasn't been checked against measurements. Where 17 of our saddles' energies from the gas were set against experiments, mostly for small molecules on silicon and metals, r²SCAN+rVV10 was off by 0.38 eV on average (70% of their mean size), and too low in 16. On the same structures the error was 0.30 eV (55%) in rev-vdW-DF2, 0.28 eV (51%) in RPBE. RPBE has no dispersion term, so can put a state that dispersion binds, as it does a large adsorbed molecule, far too high. The methods' agreement is therefore also counted without it. A value “on a cluster” is a hybrid's on the slab, corrected to the named method on a cluster that is cut from it, and so isn't independent of that hybrid's."}, {"for": ["SiH₂(g) + Cl* → SiH₂Cl*"], "about": "Plane-wave PAW DFT on slabs in the DFT code, with no zero-point terms. A learned potential proposed the structures, r²SCAN+rVV10 converged them, and any other method is a single point on those. This sort of step hasn't been checked against measurements. Where 17 of our saddles' energies from the gas were set against experiments, mostly for small molecules on silicon and metals, r²SCAN+rVV10 was off by 0.38 eV on average (70% of their mean size), and too low in 16. On the same structures the error was 0.30 eV (55%) in rev-vdW-DF2, 0.28 eV (51%) in RPBE. RPBE has no dispersion term, so can put a state that dispersion binds, as it does a large adsorbed molecule, far too high. The methods' agreement is therefore also counted without it."}], "members": [{"member": "GeCl₂(g) + Cl* → GeCl₃*", "r²SCAN+rVV10": 0.88, "CCSD(T) on a cluster": 1.19, "HSE06-D3(BJ)": 0.97, "rev-vdW-DF2": 0.92, "RPBE": 1.63, "ωB97M-V on a cluster": 1.21}, {"member": "GeH₂(g) + Cl* → GeH₂Cl*", "note": "Its own record lists a doubt. Its saddle is very loose, or another motion's.", "r²SCAN+rVV10": 0.36, "HSE06-D3(BJ)": 0.37, "rev-vdW-DF2": 0.44, "RPBE": 0.49, "ωB97M-V on a cluster": 0.29}, {"member": "SiCl₂(g) + Cl* → SiCl₃*", "r²SCAN+rVV10": 0.43, "CCSD(T) on a cluster": 0.63, "HSE06-D3(BJ)": 0.4, "rev-vdW-DF2": 0.46, "RPBE": 1.18, "ωB97M-V on a cluster": 0.59}, {"member": "SiH₂(g) + Cl* → SiH₂Cl*", "note": "Only a part of the step has a saddle."}], "agreement": {"margin": 0.03, "all methods but CCSD(T) on a cluster and RPBE and ωB97M-V on a cluster": {"on_each_member's_sign": {"agree": 3, "disagree": 0}, "on_each_pair's_order": {"agree": 2, "disagree": 0, "too_close_to_tell": 1}}, "all methods": {"on_each_member's_sign": {"agree": 3, "disagree": 0}, "on_each_pair's_order": {"agree": 2, "disagree": 0, "too_close_to_tell": 1}}, "HSE06-D3(BJ) against r²SCAN+rVV10": {"on_each_member's_sign": {"agree": 3, "disagree": 0}, "on_each_pair's_order": {"agree": 2, "disagree": 0, "too_close_to_tell": 1}, "mean_difference": 0.0233, "mean_absolute_difference_as_percent_of_the_mean_size": 7.8, "mean_absolute_difference_in_changes_between_members_as_percent_of_their_mean_size": 23.1}, "rev-vdW-DF2 against r²SCAN+rVV10": {"on_each_member's_sign": {"agree": 3, "disagree": 0}, "on_each_pair's_order": {"agree": 2, "disagree": 0, "too_close_to_tell": 1}, "mean_difference": 0.05, "mean_absolute_difference_as_percent_of_the_mean_size": 9.0, "mean_absolute_difference_in_changes_between_members_as_percent_of_their_mean_size": 9.6}, "RPBE against r²SCAN+rVV10": {"on_each_member's_sign": {"agree": 3, "disagree": 0}, "on_each_pair's_order": {"agree": 3, "disagree": 0}, "mean_difference": 0.543, "mean_absolute_difference_as_percent_of_the_mean_size": 97.6, "mean_absolute_difference_in_changes_between_members_as_percent_of_their_mean_size": 119.2}, "ωB97M-V on a cluster against r²SCAN+rVV10": {"on_each_member's_sign": {"agree": 3, "disagree": 0}, "on_each_pair's_order": {"agree": 3, "disagree": 0}, "mean_difference": 0.14, "mean_absolute_difference_as_percent_of_the_mean_size": 33.5, "mean_absolute_difference_in_changes_between_members_as_percent_of_their_mean_size": 76.9}, "CCSD(T) on a cluster against r²SCAN+rVV10": {"on_each_member's_sign": {"agree": 2, "disagree": 0}, "on_each_pair's_order": {"agree": 1, "disagree": 0}, "mean_difference": 0.255, "mean_absolute_difference_as_percent_of_the_mean_size": 38.9, "mean_absolute_difference_in_changes_between_members_as_percent_of_their_mean_size": 24.4}}}, {"quantity": "the saddle's energy from the gas, in eV", "methods_and_checks": [{"for": ["GeCl₂(g) + Cl* → GeCl₃*", "GeH₂(g) + Cl* → GeH₂Cl*", "SiCl₂(g) + Cl* → SiCl₃*"], "about": "Plane-wave PAW DFT on slabs in the DFT code, with no zero-point terms. A learned potential proposed the structures, r²SCAN+rVV10 converged them, and any other method is a single point on those. This sort of step hasn't been checked against measurements. Where 17 of our saddles' energies from the gas were set against experiments, mostly for small molecules on silicon and metals, r²SCAN+rVV10 was off by 0.38 eV on average (70% of their mean size), and too low in 16. On the same structures the error was 0.30 eV (55%) in rev-vdW-DF2, 0.28 eV (51%) in RPBE. RPBE has no dispersion term, so can put a state that dispersion binds, as it does a large adsorbed molecule, far too high. The methods' agreement is therefore also counted without it. A value “on a cluster” is a hybrid's on the slab, corrected to the named method on a cluster that is cut from it, and so isn't independent of that hybrid's."}, {"for": ["SiH₂(g) + Cl* → SiH₂Cl*"], "about": "Plane-wave PAW DFT on slabs in the DFT code, with no zero-point terms. A learned potential proposed the structures, r²SCAN+rVV10 converged them, and any other method is a single point on those. This sort of step hasn't been checked against measurements. Where 17 of our saddles' energies from the gas were set against experiments, mostly for small molecules on silicon and metals, r²SCAN+rVV10 was off by 0.38 eV on average (70% of their mean size), and too low in 16. On the same structures the error was 0.30 eV (55%) in rev-vdW-DF2, 0.28 eV (51%) in RPBE. RPBE has no dispersion term, so can put a state that dispersion binds, as it does a large adsorbed molecule, far too high. The methods' agreement is therefore also counted without it."}], "members": [{"member": "GeCl₂(g) + Cl* → GeCl₃*", "r²SCAN+rVV10": 0.57, "CCSD(T) on a cluster": 0.82, "HSE06-D3(BJ)": 0.57, "rev-vdW-DF2": 0.65, "RPBE": 1.63, "ωB97M-V on a cluster": 0.83}, {"member": "GeH₂(g) + Cl* → GeH₂Cl*", "note": "Its own record lists a doubt. Its saddle is very loose, or another motion's.", "r²SCAN+rVV10": -0.59, "HSE06-D3(BJ)": -0.6, "rev-vdW-DF2": -0.52, "RPBE": 0.3, "ωB97M-V on a cluster": -0.36}, {"member": "SiCl₂(g) + Cl* → SiCl₃*", "r²SCAN+rVV10": 0.15, "CCSD(T) on a cluster": 0.3, "HSE06-D3(BJ)": 0.05, "rev-vdW-DF2": 0.21, "RPBE": 1.18, "ωB97M-V on a cluster": 0.26}, {"member": "SiH₂(g) + Cl* → SiH₂Cl*", "note": "Only a part of the step has a saddle."}], "agreement": {"margin": 0.03, "all methods but CCSD(T) on a cluster and RPBE and ωB97M-V on a cluster": {"on_each_member's_sign": {"agree": 3, "disagree": 0}, "on_each_pair's_order": {"agree": 3, "disagree": 0}}, "all methods": {"on_each_member's_sign": {"agree": 2, "disagree": 1}, "on_each_pair's_order": {"agree": 3, "disagree": 0}}, "HSE06-D3(BJ) against r²SCAN+rVV10": {"on_each_member's_sign": {"agree": 3, "disagree": 0}, "on_each_pair's_order": {"agree": 3, "disagree": 0}, "mean_difference": -0.0367, "mean_absolute_difference_as_percent_of_the_mean_size": 8.4, "mean_absolute_difference_in_changes_between_members_as_percent_of_their_mean_size": 8.6}, "rev-vdW-DF2 against r²SCAN+rVV10": {"on_each_member's_sign": {"agree": 3, "disagree": 0}, "on_each_pair's_order": {"agree": 3, "disagree": 0}, "mean_difference": 0.07, "mean_absolute_difference_as_percent_of_the_mean_size": 16.0, "mean_absolute_difference_in_changes_between_members_as_percent_of_their_mean_size": 1.7}, "RPBE against r²SCAN+rVV10": {"on_each_member's_sign": {"agree": 2, "disagree": 1}, "on_each_pair's_order": {"agree": 3, "disagree": 0}, "mean_difference": 0.993, "mean_absolute_difference_as_percent_of_the_mean_size": 227.5, "mean_absolute_difference_in_changes_between_members_as_percent_of_their_mean_size": 14.7}, "ωB97M-V on a cluster against r²SCAN+rVV10": {"on_each_member's_sign": {"agree": 3, "disagree": 0}, "on_each_pair's_order": {"agree": 3, "disagree": 0}, "mean_difference": 0.2, "mean_absolute_difference_as_percent_of_the_mean_size": 45.8, "mean_absolute_difference_in_changes_between_members_as_percent_of_their_mean_size": 12.9}, "CCSD(T) on a cluster against r²SCAN+rVV10": {"on_each_member's_sign": {"agree": 2, "disagree": 0}, "on_each_pair's_order": {"agree": 1, "disagree": 0}, "mean_difference": 0.2, "mean_absolute_difference_as_percent_of_the_mean_size": 55.6, "mean_absolute_difference_in_changes_between_members_as_percent_of_their_mean_size": 23.8}}}, {"quantity": "the adsorption energy, in eV", "methods_and_checks": [{"for": ["GeCl₂(g) + Cl* → GeCl₃*", "GeH₂(g) + Cl* → GeH₂Cl*", "SiCl₂(g) + Cl* → SiCl₃*"], "about": "Plane-wave PAW DFT on slabs in the DFT code, with no zero-point terms. A learned potential proposed the structures, r²SCAN+rVV10 converged them, and any other method is a single point on those. This sort of step hasn't been checked against measurements. Where 17 of our saddles' energies from the gas were set against experiments, mostly for small molecules on silicon and metals, r²SCAN+rVV10 was off by 0.38 eV on average (70% of their mean size), and too low in 16. On the same structures the error was 0.30 eV (55%) in rev-vdW-DF2, 0.28 eV (51%) in RPBE. RPBE has no dispersion term, so can put a state that dispersion binds, as it does a large adsorbed molecule, far too high. The methods' agreement is therefore also counted without it. A value “on a cluster” is a hybrid's on the slab, corrected to the named method on a cluster that is cut from it, and so isn't independent of that hybrid's."}, {"for": ["SiH₂(g) + Cl* → SiH₂Cl*"], "about": "Plane-wave PAW DFT on slabs in the DFT code, with no zero-point terms. A learned potential proposed the structures, r²SCAN+rVV10 converged them, and any other method is a single point on those. This sort of step hasn't been checked against measurements. Where 17 of our saddles' energies from the gas were set against experiments, mostly for small molecules on silicon and metals, r²SCAN+rVV10 was off by 0.38 eV on average (70% of their mean size), and too low in 16. On the same structures the error was 0.30 eV (55%) in rev-vdW-DF2, 0.28 eV (51%) in RPBE. RPBE has no dispersion term, so can put a state that dispersion binds, as it does a large adsorbed molecule, far too high. The methods' agreement is therefore also counted without it."}], "members": [{"member": "GeCl₂(g) + Cl* → GeCl₃*", "r²SCAN+rVV10": -0.31, "CCSD(T) on a cluster": -0.37, "HSE06-D3(BJ)": -0.4, "rev-vdW-DF2": -0.27, "RPBE": 0.16, "ωB97M-V on a cluster": -0.38}, {"member": "GeH₂(g) + Cl* → GeH₂Cl*", "note": "Its own record lists a doubt. In its adsorbed state a bond of the surface's own has already changed.", "r²SCAN+rVV10": -0.95, "HSE06-D3(BJ)": -0.97, "rev-vdW-DF2": -0.96, "RPBE": -0.2, "ωB97M-V on a cluster": -0.65}, {"member": "SiCl₂(g) + Cl* → SiCl₃*", "r²SCAN+rVV10": -0.28, "CCSD(T) on a cluster": -0.33, "HSE06-D3(BJ)": -0.35, "rev-vdW-DF2": -0.24, "RPBE": 0.17, "ωB97M-V on a cluster": -0.33}, {"member": "SiH₂(g) + Cl* → SiH₂Cl*", "note": "Its own record lists a doubt. Its barrier is out of a deeper well, in which a bond has already changed.", "r²SCAN+rVV10": -0.42, "HSE06-D3(BJ)": -0.45, "rev-vdW-DF2": -0.45, "RPBE": -0.03}], "agreement": {"margin": 0.03, "all methods but CCSD(T) on a cluster and RPBE and ωB97M-V on a cluster": {"on_each_member's_sign": {"agree": 4, "disagree": 0}, "on_each_pair's_order": {"agree": 5, "disagree": 0, "too_close_to_tell": 1}}, "all methods": {"on_each_member's_sign": {"agree": 1, "disagree": 2, "too_close_to_tell": 1}, "on_each_pair's_order": {"agree": 5, "disagree": 0, "too_close_to_tell": 1}}, "HSE06-D3(BJ) against r²SCAN+rVV10": {"on_each_member's_sign": {"agree": 4, "disagree": 0}, "on_each_pair's_order": {"agree": 5, "disagree": 0, "too_close_to_tell": 1}, "mean_difference": -0.0525, "mean_absolute_difference_as_percent_of_the_mean_size": 10.7, "mean_absolute_difference_in_changes_between_members_as_percent_of_their_mean_size": 11.8}, "rev-vdW-DF2 against r²SCAN+rVV10": {"on_each_member's_sign": {"agree": 4, "disagree": 0}, "on_each_pair's_order": {"agree": 5, "disagree": 0, "too_close_to_tell": 1}, "mean_difference": 0.01, "mean_absolute_difference_as_percent_of_the_mean_size": 6.1, "mean_absolute_difference_in_changes_between_members_as_percent_of_their_mean_size": 12.3}, "RPBE against r²SCAN+rVV10": {"on_each_member's_sign": {"agree": 1, "disagree": 2, "too_close_to_tell": 1}, "on_each_pair's_order": {"agree": 5, "disagree": 0, "too_close_to_tell": 1}, "mean_difference": 0.515, "mean_absolute_difference_as_percent_of_the_mean_size": 105.1, "mean_absolute_difference_in_changes_between_members_as_percent_of_their_mean_size": 51.9}, "ωB97M-V on a cluster against r²SCAN+rVV10": {"on_each_member's_sign": {"agree": 3, "disagree": 0}, "on_each_pair's_order": {"agree": 2, "disagree": 0, "too_close_to_tell": 1}, "mean_difference": 0.06, "mean_absolute_difference_as_percent_of_the_mean_size": 27.3, "mean_absolute_difference_in_changes_between_members_as_percent_of_their_mean_size": 55.2}, "CCSD(T) on a cluster against r²SCAN+rVV10": {"on_each_member's_sign": {"agree": 2, "disagree": 0}, "on_each_pair's_order": {"agree": 0, "disagree": 0, "too_close_to_tell": 1}, "mean_difference": -0.055, "mean_absolute_difference_as_percent_of_the_mean_size": 18.6, "mean_absolute_difference_in_changes_between_members_as_percent_of_their_mean_size": null}}}, {"quantity": "the reaction energy, in eV", "methods_and_checks": ["Plane-wave PAW DFT on slabs in the DFT code, with no zero-point terms. A learned potential proposed the structures, r²SCAN+rVV10 converged them, and any other method is a single point on those. This sort of step hasn't been checked against measurements. Where 17 of our saddles' energies from the gas were set against experiments, mostly for small molecules on silicon and metals, r²SCAN+rVV10 was off by 0.38 eV on average (70% of their mean size), and too low in 16. On the same structures the error was 0.30 eV (55%) in rev-vdW-DF2, 0.28 eV (51%) in RPBE. RPBE has no dispersion term, so can put a state that dispersion binds, as it does a large adsorbed molecule, far too high. The methods' agreement is therefore also counted without it. A value “on a cluster” is a hybrid's on the slab, corrected to the named method on a cluster that is cut from it, and so isn't independent of that hybrid's."], "members": [{"member": "GeCl₂(g) + Cl* → GeCl₃*", "r²SCAN+rVV10": -0.3, "CCSD(T) on a cluster": -0.25, "HSE06-D3(BJ)": -0.38, "rev-vdW-DF2": 0.02, "RPBE": 0.98, "ωB97M-V on a cluster": -0.14}, {"member": "GeH₂(g) + Cl* → GeH₂Cl*", "note": "Its own record lists a doubt.", "r²SCAN+rVV10": -2.35, "HSE06-D3(BJ)": -2.39, "rev-vdW-DF2": -2.07, "RPBE": -1.57, "ωB97M-V on a cluster": -2.13}, {"member": "SiCl₂(g) + Cl* → SiCl₃*", "r²SCAN+rVV10": -1.69, "CCSD(T) on a cluster": -1.59, "HSE06-D3(BJ)": -1.73, "rev-vdW-DF2": -1.35, "RPBE": -0.37, "ωB97M-V on a cluster": -1.46}], "agreement": {"margin": 0.03, "all methods but CCSD(T) on a cluster and RPBE and ωB97M-V on a cluster": {"on_each_member's_sign": {"agree": 2, "disagree": 0, "too_close_to_tell": 1}, "on_each_pair's_order": {"agree": 3, "disagree": 0}}, "all methods": {"on_each_member's_sign": {"agree": 2, "disagree": 1}, "on_each_pair's_order": {"agree": 3, "disagree": 0}}, "HSE06-D3(BJ) against r²SCAN+rVV10": {"on_each_member's_sign": {"agree": 3, "disagree": 0}, "on_each_pair's_order": {"agree": 3, "disagree": 0}, "mean_difference": -0.0533, "mean_absolute_difference_as_percent_of_the_mean_size": 3.7, "mean_absolute_difference_in_changes_between_members_as_percent_of_their_mean_size": 2.0}, "rev-vdW-DF2 against r²SCAN+rVV10": {"on_each_member's_sign": {"agree": 2, "disagree": 0, "too_close_to_tell": 1}, "on_each_pair's_order": {"agree": 3, "disagree": 0}, "mean_difference": 0.313, "mean_absolute_difference_as_percent_of_the_mean_size": 21.7, "mean_absolute_difference_in_changes_between_members_as_percent_of_their_mean_size": 2.9}, "RPBE against r²SCAN+rVV10": {"on_each_member's_sign": {"agree": 2, "disagree": 1}, "on_each_pair's_order": {"agree": 3, "disagree": 0}, "mean_difference": 1.13, "mean_absolute_difference_as_percent_of_the_mean_size": 77.9, "mean_absolute_difference_in_changes_between_members_as_percent_of_their_mean_size": 26.3}, "ωB97M-V on a cluster against r²SCAN+rVV10": {"on_each_member's_sign": {"agree": 3, "disagree": 0}, "on_each_pair's_order": {"agree": 3, "disagree": 0}, "mean_difference": 0.203, "mean_absolute_difference_as_percent_of_the_mean_size": 14.1, "mean_absolute_difference_in_changes_between_members_as_percent_of_their_mean_size": 3.4}, "CCSD(T) on a cluster against r²SCAN+rVV10": {"on_each_member's_sign": {"agree": 2, "disagree": 0}, "on_each_pair's_order": {"agree": 1, "disagree": 0}, "mean_difference": 0.075, "mean_absolute_difference_as_percent_of_the_mean_size": 7.5, "mean_absolute_difference_in_changes_between_members_as_percent_of_their_mean_size": 3.6}}}]}